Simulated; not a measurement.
{"formula": "Mn2Au6Al", "space_group": "P4_2/mnm", "property": "Mössbauer parameters", "of": {"nucleus": "197Au"}, "method": {"name": "r²SCAN", "program": "dft", "known_error": "Those of linear gold(I) were 11 to 38% too small, and those of square-planar gold(III) up to 1.9 mm/s off, most of all where the measured one is near zero. These runs use the DFT code's usual PAW data, as the ground state did."}, "notes": ["The hyperfine field rests on the calculated magnetic order, leaves out its orbital and dipolar parts, which can be as large, and isn't given as a value. It has hardly been tested at this nucleus, and may be several times off.", "Spin–orbit coupling is left out, which can move the gradients at and beside Au. In our tests it moved some heavy elements' by next to nothing, and Bi's in Bi₂Se₃ by over half.", "The gradients are those of the magnetic state, whose order, uneven filling of the orbitals or slight distortion can give a site a gradient or an asymmetry that the structure's symmetry forbids.", "A range runs over a site's atoms, which the magnetic state makes differ.", "The remaining notes are on the crystal's structure and ground state.", "r²SCAN can give a metal moments that are too large, or that the real one lacks, and can choose the wrong order."], "caution": "Some of these results are doubtful; see the notes after them.", "values": {"sites": {"Au1": {"isomer_shift_mm_per_s": null, "quadrupole_splitting_mm_per_s": -0.35, "Vzz_1e21_V_per_m2": -3.2, "asymmetry": 0.43, "Vzz_axis": "at right angles to c", "contact_hyperfine_field_T": null}, "Au2": {"isomer_shift_mm_per_s": null, "quadrupole_splitting_mm_per_s": {"from": 0.44, "to": 0.49}, "Vzz_1e21_V_per_m2": {"from": 4.1, "to": 4.59}, "asymmetry": {"from": 0.08, "to": 0.31}, "Vzz_axis": "at right angles to c", "contact_hyperfine_field_T": null}}}, "structure": {"cell": {"a": 8.334, "c": 4.318}, "sites": [["Mn", "4f", 0.3019, 0.3019, 0], ["Au", "4g", 0.3709, 0.6291, 0], ["Au", "8i", 0.0268, 0.6768, 0], ["Al", "2a", 0, 0, 0]], "relaxed_in": "r²SCAN", "starting_structure": "a calculated one from the Alexandria database"}, "ground_state": {"method": "r²SCAN", "program": "dft", "energy_above_hull_meV_per_atom": 8, "magnetic_order": "antiferromagnetic"}, "notes_on_the_results": {"notes": ["The parameters are for atoms at rest. Velocities are for the γ ray of 77.3 keV. The splitting has the sign of eQVzz, for the ground level's tabulated quadrupole moment Q of +547 mb (Stone, IAEA, INDC(NDS)-0833, 2021). A site's number counts its element's sites in the structure's order.", "At Au1 the isomer shift comes out as +2.00 mm/s.", "At Au1, a coarser mesh of k-points changes the quadrupole splitting by 0.05 mm/s.", "At Au1 the calculation gives a contact hyperfine field of size 13.2 T.", "At Au2 the isomer shift comes out as +1.88 to +1.90 mm/s.", "At Au2 the calculation gives a contact hyperfine field of size 38.1 to 77.3 T.", "By Löwdin's projections in the DFT code, Au1's d orbitals hold 9.69 electrons, and dxy + dx²−y² − (dxz + dyz)/2 − dz² is +0.01, with z along the axis of Vzz; Au2's d orbitals hold 9.72 electrons, and dxy + dx²−y² − (dxz + dyz)/2 − dz² is +0.01, with z along the axis of Vzz. These counts move charge from anions to cations, so they compare only between sites with like neighbours, and to about 0.03 electron. A positive imbalance makes Vzz more positive, but uneven p orbitals, which aren't counted, often outweigh it.", "The isomer shift is against a source in Pt, from the density at the nucleus by a straight line that is fitted to the measured shifts of 12 sites. It misses those by nearly a fifth of their range, so the shift isn't given as a value."]}, "run_times": {"this_property": ["r²SCAN single point with electric field gradients (36 atoms, 162 k-points, spin-polarised): 80 s on 16 vCPUs (Intel Xeon).", "r²SCAN single point with electric field gradients on a coarser k-mesh as a check (36 atoms, 90 k-points, spin-polarised): 58 s on 16 vCPUs (Intel Xeon).", "r²SCAN single point (36 atoms, 144 k-points, spin-polarised): 71 s on 16 vCPUs (AMD EPYC).", "Together these used 56 vCPU-minutes."]}}